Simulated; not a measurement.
{"conductor": "Cu (fcc)", "space_group": "Fm-3m (225)", "shape": "a free-standing wire along [110]", "atoms_in_the_bare_cut's_repeat": "Cu69", "nominal_diameter_nm_at_r²SCAN's_lattice": 1.99, "series": ["The wires of Cu (fcc) along [110]"], "about": "The ballistic conductance counts the channels that are open along the current, with the atoms at rest. It's the most that this perfect periodic structure could pass, with ideal contacts, and isn't a resistivity: a real line conducts far less once it's longer than a mean free path, and roughness can scatter its surface's states most.", "method": "Plane-wave PAW DFT in VASP, in r²SCAN, PBEsol and RPBE, at 450 eV, with the datasets Cu, about 11 Å of vacuum and no dipole correction. The structure is r²SCAN's, and in PBEsol and RPBE it's scaled evenly to that method's own bulk volume, without being relaxed again. The self-consistent run, which gives the work function, has a Gaussian smearing of 0.06 eV, and k-points that span 60 Å or more. In its fixed potential we took the bands and their slopes at 75 k-points in r²SCAN, on a mesh that is 3 times as fine near the Fermi level. Our own script then continued each level linearly across its cell of that mesh, found the chemical potential at 300 K, and averaged the number of open channels over the electrons' energies. The bulk's values are calculated likewise, along the same direction. The nominal diameter and cross-section are those of a cylinder that holds the conductor's atoms at the bulk's mean volume for an atom. The excess energy is at 0 K, over as much of the bulk crystal as its atoms make. 1 fΩ m² is 10⁻¹⁵ Ω m², and one quantum is 77.5 µS.", "structure_found_by": "Of the round cuts of about this diameter through the crystal, we took the one that breaks the fewest bonds for its girth, by a count of bonds and not by DFT. It keeps r²SCAN's bulk lattice along its axis, in the shortest repeat. PBEsol relaxed all its atoms, both as cut and from a shaken start with no symmetry. The shaken one ended no lower, to within 17 meV, so r²SCAN then relaxed the other. Longer repeats and other packings weren't searched, so it needn't be the lowest form, and a real wire might reconstruct or break up. r²SCAN's relaxation has 0.1 eV of smearing, and k-points that span 40 Å or more. With those it also tried a start with parallel moments and one with mixed signs. No moment of 0.1 μB stayed that lowers the cell by 3 meV, so the final runs start with no spin.", "tests": "Our sums gave free electrons' exact conductance within 1% in one, two and three dimensions, but they can miscount at a node or a small gap, usually upwards, unless the mesh there is very fine. Several metals' bulk conductances are within about 1% of those that a second code, our DFT code, gave by another method, and CoSi's and CuAl2's within 3%. A finer mesh moved most tested bulks' by at most about 1%. In six wires, of Cu, Ru, Mo, NiAl, CoSi and NbAs, a cutoff of 600 eV, 5 Å more vacuum or denser k-points in the self-consistent run moved r²SCAN's conductance by at most 1.3%, its excess energy by 0.2% and its work function by 0.09 eV (2%). Two other settings matter more. ", "lab_check": "The conductance hasn't been checked against measurements. The work functions missed our check, on 24 clean faces of ten elements, in films of 1.5 nm or more, against Derry, Kern and Worth's recommended values (as arXiv:1902.07811 quotes them). On average r²SCAN's were 0.28 eV (5.9%) off, PBEsol's 0.20 eV (4.2%) and RPBE's 0.41 eV (8.7%), mostly too low, where our mark was 5%. Their changes between faces were 38 to 43% off, against a mark of 35%, though about 89% had the right sign.", "results": {"r²SCAN": {"ballistic_conductance_along": {"[110]": {"in_quanta_of_2e2_over_h": 44.7, "per_area_of_the_cross_section_per_fOhm_m2": 1.11, "the_bulk's_per_fOhm_m2": 1.17, "over_the_bulk's": 0.945, "quanta_with_the_chemical_potential_shifted_by_eV": {"-0.2": 44.2, "-0.1": 44.7, "+0.1": 45.0, "+0.2": 46.3}, "conductivity_over_the_bulk's_if_all_states_had_one_lifetime": 0.781}}, "density_of_states_at_the_chemical_potential_per_eV_and_atom_of_the_conductor": 0.331, "the_bulk's_density_of_states": 0.282, "work_function_eV": 4.59, "excess_energy_eV_per_atom": 0.249, "excess_energy_per_nominal_surface_J_m2": 1.74}, "PBEsol": {"lengths_scaled_by": 0.9966, "ballistic_conductance_along": {"[110]": {"in_quanta_of_2e2_over_h": 44.5, "per_area_of_the_cross_section_per_fOhm_m2": 1.11, "the_bulk's_per_fOhm_m2": 1.18, "over_the_bulk's": 0.941, "quanta_with_the_chemical_potential_shifted_by_eV": {"-0.2": 43.9, "-0.1": 44.4, "+0.1": 45.3, "+0.2": 46.3}, "conductivity_over_the_bulk's_if_all_states_had_one_lifetime": 0.772}}, "density_of_states_at_the_chemical_potential_per_eV_and_atom_of_the_conductor": 0.349, "the_bulk's_density_of_states": 0.295, "work_function_eV": 4.68, "excess_energy_eV_per_atom": 0.256, "excess_energy_per_nominal_surface_J_m2": 1.8}, "RPBE": {"lengths_scaled_by": 1.0272, "ballistic_conductance_along": {"[110]": {"in_quanta_of_2e2_over_h": 45.2, "per_area_of_the_cross_section_per_fOhm_m2": 1.07, "the_bulk's_per_fOhm_m2": 1.12, "over_the_bulk's": 0.953, "quanta_with_the_chemical_potential_shifted_by_eV": {"-0.2": 44.1, "-0.1": 44.5, "+0.1": 46.2, "+0.2": 46.7}, "conductivity_over_the_bulk's_if_all_states_had_one_lifetime": 0.786}}, "density_of_states_at_the_chemical_potential_per_eV_and_atom_of_the_conductor": 0.367, "the_bulk's_density_of_states": 0.309, "work_function_eV": 4.37, "excess_energy_eV_per_atom": 0.185, "excess_energy_per_nominal_surface_J_m2": 1.22}}, "agreement_on_the_conductance_per_area": {"[110]": {"range_across_methods_as_percent_of_their_mean": 4, "it_is": "below the bulk's in every method"}}, "inside_the_wire": {"about": "In r²SCAN. The shares of the conductance along [110] weigh each state by its projections on the atoms' spheres, which favour d orbitals.", "a_bond_joins_atoms_of_the_ideal_cut_within_A": 3.03, "percent_of_the_bulk's_bonds_lost": 11, "mean_change_in_a_bond's_length_percent": -0.4, "widest_distance_across_between_nuclei_A": 19.9, "percent_of_atoms_that_lost_a_bond": 38, "percent_of_the_conductance_on_those": 37}, "structure_in_r²SCAN": {"repeat_A": [[2.5284, 0.0, 0.0]], "currents'_directions": {"[110]": [1.0, 0.0, 0.0]}, "atoms_A": [["Cu", 0.0, 7.8, 13.51], ["Cu", 1.264, 8.517, 15.564], ["Cu", 1.264, 9.978, 13.496], ["Cu", 1.264, 5.622, 13.524], ["Cu", 1.264, 7.083, 11.456], ["Cu", 0.0, 6.336, 15.586], ["Cu", 0.0, 9.264, 11.434], ["Cu", 0.0, 10.702, 15.559], ["Cu", 0.0, 4.898, 11.461], ["Cu", 1.264, 7.065, 17.644], ["Cu", 1.264, 11.453, 11.437], ["Cu", 1.264, 4.147, 15.583], ["Cu", 1.264, 8.535, 9.376], ["Cu", 0.0, 9.246, 17.622], ["Cu", 0.0, 12.163, 13.499], ["Cu", 0.0, 3.437, 13.521], ["Cu", 0.0, 6.354, 9.398], ["Cu", 0.0, 4.872, 17.645], ["Cu", 0.0, 10.728, 9.374], ["Cu", 1.264, 11.44, 17.615], ["Cu", 1.264, 12.889, 15.566], ["Cu", 1.264, 2.711, 11.454], ["Cu", 1.264, 4.16, 9.404], ["Cu", 0.0, 7.804, 19.703], ["Cu", 0.0, 13.643, 11.449], ["Cu", 0.0, 1.957, 15.571], ["Cu", 0.0, 7.796, 7.317], ["Cu", 1.264, 9.981, 19.675], ["Cu", 1.265, 5.624, 19.703], ["Cu", 1.264, 9.976, 7.317], ["Cu", 1.264, 5.619, 7.345], ["Cu", 1.264, 14.342, 13.51], ["Cu", 1.264, 12.925, 9.392], ["Cu", 1.265, 2.675, 17.628], ["Cu", 1.264, 1.257, 13.51], ["Cu", 0.0, 13.641, 17.631], ["Cu", 0.0, 1.959, 9.389], ["Cu", 0.0, 12.176, 19.659], ["Cu", 0.0, 15.068, 15.576], ["Cu", 0.0, 3.431, 19.674], ["Cu", 0.0, 12.169, 7.346], ["Cu", 0.0, 0.532, 11.444], ["Cu", 0.0, 3.424, 7.361], ["Cu", 1.264, 8.52, 21.744], ["Cu", 1.264, 15.805, 11.445], ["Cu", 1.264, -0.205, 15.575], ["Cu", 1.264, 7.079, 5.277], ["Cu", 0.0, 6.357, 21.759], ["Cu", 0.0, 15.106, 9.398], ["Cu", 0.0, 0.494, 17.622], ["Cu", 0.0, 9.243, 5.261], ["Cu", 0.0, 10.674, 21.731], ["Cu", 0.0, 16.513, 13.479], ["Cu", 0.0, -0.913, 13.541], ["Cu", 0.0, 4.925, 5.289], ["Cu", 1.264, 14.344, 19.655], ["Cu", 1.264, 15.789, 17.619], ["Cu", 1.264, 4.2, 21.744], ["Cu", 1.264, 14.383, 7.363], ["Cu", 1.265, 1.217, 19.657], ["Cu", 1.264, 11.4, 5.276], ["Cu", 1.264, -0.189, 9.401], ["Cu", 1.264, 1.256, 7.365], ["Cu", 1.264, 12.807, 21.637], ["Cu", 1.264, 17.152, 15.518], ["Cu", 1.264, -1.552, 11.502], ["Cu", 1.264, 2.793, 5.383], ["Cu", 0.0, 2.058, 21.633], ["Cu", 0.0, 13.542, 5.387]]}, "run_times": ["r²SCAN relaxation of a bulk crystal, in VASP (1 atoms): 18 s on 16 vCPUs (AMD EPYC).", "r²SCAN bands of a bulk crystal, in VASP (1 atoms): 175 s on 16 vCPUs (AMD EPYC).", "PBEsol relaxation of a bulk crystal, in VASP, 2 runs (1 atoms): 5 to 10 s each on 16 vCPUs (AMD EPYC).", "PBEsol bands of a bulk crystal, in VASP (1 atoms): 83 s on 16 vCPUs (AMD EPYC).", "RPBE relaxation of a bulk crystal, in VASP, 2 runs (1 atoms): 6 to 14 s each on 16 vCPUs (AMD EPYC).", "RPBE bands of a bulk crystal, in VASP (1 atoms): 78 s on 16 vCPUs (AMD EPYC).", "PBEsol relaxation of a wire, in VASP, 2 runs (69 atoms): 5,607 to 6,000 s each on 32 vCPUs (AMD EPYC).", "r²SCAN relaxation of a wire, in VASP (69 atoms): 10,079 s on 32 vCPUs (Intel Xeon).", "r²SCAN single point of a wire, in VASP, 2 runs (69 atoms): 5,360 to 7,920 s each on 32 vCPUs (AMD EPYC, Intel Xeon).", "r²SCAN bands of a wire, in VASP (69 atoms): 22,414 s on 32 vCPUs (Intel Xeon).", "r²SCAN single point of a bulk crystal, in VASP (1 atoms): 53 s on 16 vCPUs (AMD EPYC).", "PBEsol bands of a wire, in VASP (69 atoms): 14,393 s on 32 vCPUs (AMD EPYC).", "PBEsol single point of a bulk crystal, in VASP (1 atoms): 20 s on 16 vCPUs (AMD EPYC).", "RPBE bands of a wire, in VASP (69 atoms): 16,076 s on 32 vCPUs (AMD EPYC).", "RPBE single point of a bulk crystal, in VASP (1 atoms): 20 s on 16 vCPUs (AMD EPYC)."]}